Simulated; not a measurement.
{"formula": "NaTlBr3", "space_group": "C2/c", "property": "Bader charges", "method": {"name": "r²SCAN+rVV10, with Bader's analysis of the density", "program": "our DFT code", "known_error": "In our tests on over 100 crystals, our DFT code's and VASP's mean charges of an element differed by 0.01 e in the median, and by about 0.3 e at most, in perchlorates, where our DFT code's match a calculation with all the electrons."}, "notes": ["Sites are numbered by element in the order of the structure's list, and are given only where an element's atoms differ by 0.05 e or more.", "A Bader charge is not an oxidation state: in a salt it's usually smaller, and in an alloy it also counts how the atoms share the space.", "Our own script averages the atoms' charges, and gives any maximum of the density on a bond between two like atoms of a non-metal or metalloid to those atoms.", "The values leave out spin–orbit coupling.", "The remaining notes are on the crystal's structure and ground state.", "The gap of a halide in r²SCAN+rVV10 is typically 25 to 35% too narrow, by our tests."], "values": {"mean_charges_e": {"Na": 0.89, "Tl": 0.92, "Br": -0.6}, "charges_of_unlike_sites_e": {"Tl1": 1.14, "Tl2": 0.7, "Br1": -0.64, "Br2": -0.57, "Br3": -0.6}, "mean_basin_volumes_Å3": {"Na": 10.7, "Tl": 25.8, "Br": 40.0}}, "structure": {"cell": {"a": 14.048, "b": 8.057, "c": 12.368, "beta": 115.69}, "sites": [["Na", "8f", 0.1386, 0.0834, 0.6357], ["Tl", "4c", 0.25, 0.25, 0], ["Tl", "4e", 0, 0.3171, 0.25], ["Br", "8f", 0.0595, 0.252, 0.0281], ["Br", "8f", 0.1604, 0.3888, 0.7776], ["Br", "8f", 0.186, 0.0592, 0.4001]], "relaxed_in": "r²SCAN+rVV10", "starting_structure": "a calculated one from the Alexandria database"}, "ground_state": {"method": "r²SCAN+rVV10", "program": "our DFT code", "energy_above_hull_meV_per_atom": 53, "magnetic_order": "none"}, "run_times": {"this_property": ["Our DFT code, r²SCAN+rVV10 single point with Bader charges (20 atoms, 72 k-points): 26 s on 16 vCPUs (Intel Xeon)."]}}